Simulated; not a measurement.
{"formula": "C26H24Br2CoN4O8", "space_group": "P-1", "property": "effective masses", "method": {"name": "r²SCAN+rVV10 without spin–orbit coupling or phonons, as the bare bands' conductivity masses, averaged over each edge's carriers at 300 K", "program": "The DFT code and BoltzTraP2 26.3.1"}, "notes": ["A carrier's mass is the harmonic mean over directions.", "The distance to the next band is the least at one k-point, among the states within 0.1 eV of the edge.", "A density-of-states mass is that of one band with both spins which would hold as many carriers.", "The moments are held in their order, which a real crystal may have lost at 300 K. Another order, even of nearly the same energy, can halve or double a heavy mass.", "Values are capped at 50 mₑ. A heavier mass is only rough, and the interpolation's noise can make it far too light.", "Coordinates of k are in the reciprocal axes of the conventional cell.", "The remaining notes are on the crystal's structure and ground state.", "Without a U, the gap in r²SCAN+rVV10 of a compound with moments on an open d shell can be several times too narrow.", "r²SCAN+rVV10 can choose the wrong magnetic order, or give one to a crystal that really has none."], "caution": "Some of these results are doubtful; see the notes after them.", "values": {"electron_mass_mₑ": 8.1, "electron_masses_by_direction_mₑ": {"at 3° from a": 3.1, "at 10° from the normal to the ac plane": 25, "at 3° from the normal to the ab plane": "over 50"}, "electron_density_of_states_mass_mₑ": 6.2, "effective_density_of_conduction_states_at_300_K_per_cm3": 3.9e+20, "conduction_bottom_at": "Γ", "distance_to_the_next_conduction_band_of_its_spin_eV": 0.0, "distance_to_the_conduction_bottom_of_the_other_spin_eV": 0.01, "hole_mass_mₑ": "over 50", "hole_masses_by_direction_mₑ": {"at 13° from [101]": 48, "at 15° from the normal to the ac plane": "over 50", "at 15° from [10−1]": "over 50"}, "hole_density_of_states_mass_mₑ": 12, "effective_density_of_valence_states_at_300_K_per_cm3": 1e+21, "valence_top_at": "zone-boundary point k = (0.5, 0, 0.5)", "distance_to_the_next_valence_band_of_its_spin_eV": 0.04, "distance_to_the_valence_top_of_the_other_spin_eV": 0.21}, "structure": {"cell": {"a": 7.638, "b": 9.8, "c": 9.72, "alpha": 76.62, "beta": 83.96, "gamma": 71.33}, "sites": [["N", "2i", 0.0023, 0.783, 0.0852], ["N", "2i", 0.3444, 0.5608, 0.854], ["H", "2i", 0.0174, 0.6101, 0.7498], ["H", "2i", 0.0531, 0.8132, 0.4928], ["H", "2i", 0.1389, 0.2687, 0.6429], ["H", "2i", 0.2526, 0.4648, 0.2847], ["H", "2i", 0.2533, 0.1741, 0.996], ["H", "2i", 0.2559, 0.7217, 0.1747], ["H", "2i", 0.2355, 0.8949, 0.8333], ["H", "2i", 0.2486, 0.6434, 0.7928], ["H", "2i", 0.3673, 0.8448, 0.9623], ["H", "2i", 0.4086, 0.0593, 0.2227], ["H", "2i", 0.441, 0.5909, 0.8949], ["H", "2i", 0.4015, 0.8536, 0.6445], ["Co", "1a", 0, 0, 0], ["C", "2i", 0.0138, 0.4994, 0.7969], ["C", "2i", 0.0427, 0.0869, 0.2655], ["C", "2i", 0.0899, 0.1774, 0.4748], ["C", "2i", 0.138, 0.5418, 0.223], ["C", "2i", 0.1411, 0.6837, 0.1621], ["C", "2i", 0.1435, 0.257, 0.9339], ["C", "2i", 0.1578, 0.3971, 0.8774], ["C", "2i", 0.1647, 0.1202, 0.355], ["C", "2i", 0.1958, 0.2244, 0.5502], ["C", "2i", 0.3239, 0.4296, 0.9123], ["C", "2i", 0.3488, 0.1069, 0.3134], ["C", "2i", 0.3761, 0.2159, 0.5025], ["C", "2i", 0.4555, 0.156, 0.3863], ["O", "2i", 0.1164, 0.0008, 0.1823], ["O", "2i", 0.1288, 0.8476, 0.7249], ["O", "2i", 0.2719, 0.9285, 0.9126], ["O", "2i", 0.4368, 0.3354, 0.9965], ["Br", "2i", 0.4817, 0.7095, 0.4021]], "relaxed_in": "r²SCAN+rVV10", "starting_structure": "a measured one from the Crystallography Open Database"}, "ground_state": {"method": "r²SCAN+rVV10", "program": "dft", "energy_above_hull_meV_per_atom": 213, "magnetic_order": "ferromagnetic", "kind_of_order_is_decided_in_this_method": false}, "notes_on_the_results": {"notes": ["Electrons, whose edge lies at Γ: 3.09 mₑ at 3° from a, 24.9 at 10° from the normal to the ac plane and 120 at 3° from the normal to the ab plane, with a harmonic mean of 8.06. Their density-of-states mass, that of one band with both spins which would hold as many carriers as all their valleys do, is 6.23 mₑ. At the edge's own wavevector, the next band of its spin lies 0.06 eV higher. Among the states within 0.1 eV of the edge, that vertical distance falls to zero. The other spin's edge lies about 0.01 eV higher.", "The valence band comes within 0.02 eV of its top at Γ too.", "Holes, whose edge lies at the zone-boundary point k = (0.5, 0, 0.5): 47.6 mₑ at 13° from [101], 130 at 15° from the normal to the ac plane and 5900 at 15° from [10−1], with a harmonic mean of 100. Their band comes within 0.02 eV of that edge at Γ, where the gap counts as direct. Their density-of-states mass, that of one band with both spins which would hold as many carriers as all their valleys do, is 11.7 mₑ. At the edge's own wavevector, the next band of its spin lies 0.07 eV lower. Among the states within 0.1 eV of the edge, that vertical distance falls to about 0.04 eV. The other spin's edge lies about 0.21 eV lower.", "HSE06 puts the valence top at zone-boundary point k = (0.5, 0.5, 0.5), so the holes' masses may differ from these.", "The gap of these bands, 1.73 eV, is well under HSE06's, 3.43, but HSE06 can overstate the gaps of such compounds, so either may be the nearer.", "The remaining notes are on the crystal's structure and ground state.", "Its volume ends 6% smaller than in the measured structure from which it began. The calculation leaves out thermal and zero-point expansion.", "The magnetic order is undecided, since the lowest states are too close to rank with confidence. The spins lie 7.6 Å or more apart and hardly couple, so they would be paramagnetic at all but the lowest temperatures.", "With one of its ions in another spin state, the crystal lies about as low, and the real one may be in that state."], "on_the_method": {"known_error": "We have no test on magnets or on crystals of molecules or on bands as narrow as its electrons' and holes', whose masses depend strongly on the functional, and whose real carriers often hop as small polarons."}}, "run_times": {"this_property": ["r²SCAN+rVV10 single point with band energies, 5 runs (65 atoms, 72 k-points, spin-polarised): from 1.8 min (bands at 50 k-points) to 3.8 min (bands at 320 k-points) on 16 vCPUs, summing to 13 min.", "BoltzTraP2, band interpolation and Boltzmann transport (65 atoms, 8 bands, 449 irreducible k-points): 4 s on 4 vCPUs (Intel Xeon).", "Together these used 3.6 vCPU-hours."]}}